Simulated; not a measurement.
{"formula": "LuCoC2", "space_group": "Amm2", "property": "sound speeds, the Debye temperature, and rough estimates of the thermal conductivity", "method": {"name": "Christoffel's equation for sound, starting from the crystal as relaxed in r²SCAN+D3", "program": "dft", "run_in": "r²SCAN+D3", "by_quantity": ["Debye temperature, longitudinal speed of sound, transverse speed of sound: r²SCAN+D3, from the elastic constants"], "in_general": "The elastic constants, from strained cells in the ground state's own method, give the speeds and the Debye temperature. Cahill's model gives the conductivity of a glass, and Slack's formula a rough one for the crystal, with no scattering calculated and the anharmonicity guessed from Poisson's ratio. In our test on 51 measured crystals, with r²SCAN's elastic constants, Slack's was typically off by a factor of 2.6, either way. The ground state's own program gives the stresses. Our own scripts fit the elastic constants to them, and apply the published formulas."}, "values": {"longitudinal_sound_speed_of_a_polycrystal_in_km/s": 5.97, "shear_sound_speed_of_a_polycrystal_in_km/s": 3.41, "Debye_mean_of_the_sound_speeds_in_km/s": 3.75, "highest_sound_speed_in_any_direction_in_km/s": 7.05, "lowest_sound_speed_in_any_direction_in_km/s": 3.14, "acoustic_impedance_of_a_polycrystal_in_MRayl": 57.4, "Debye_temperature_from_the_elastic_constants_in_K": 500, "least_lattice_thermal_conductivity_at_300_K_by_Cahill's_model_in_W/(m_K)": 1.2, "lattice_thermal_conductivity_at_300_K_by_Slack's_formula_in_W/(m_K)": null}, "structure": {"cell": {"a": 3.411, "b": 4.432, "c": 5.895}, "sites": [["Lu", "2a", 0, 0, 0], ["Co", "2b", 0.5, 0, 0.3837], ["C", "4e", 0.5, 0.1551, 0.6931]], "relaxed_in": "r²SCAN+D3", "starting_structure": "a calculated one from the Materials Project"}, "notes_on_the_results": {"notes": ["Sound, from the elastic constants by the DFT code's r²SCAN+D3: in a polycrystal 5.97 km/s lengthwise and 3.41 in shear, from a bulk modulus of 194 GPa, a shear modulus of 112 GPa and a density of 9.61 g/cm³. Its acoustic impedance is 57.4 MRayl.", "The three waves' speeds in km/s are 5.03, 3.15 and 3.14 along a; 6.94, 4.02 and 3.15 along b; 6.29, 4.02 and 3.14 along c. Over all directions they range from 3.14 to 7.05.", "Debye temperature: 500 K, from a mean speed of 3.75 km/s, which is over the single crystal's directions and weights the slowest waves most.", "Cahill's model gives 1.20 W/(m K) at 300 K for the conductivity that its lattice would have as a glass, which is roughly the least that it could have.", "In r²SCAN+D3 it is a metal, whose electrons carry and scatter heat, so Slack's estimate is left out."]}, "run_times": {"this_calculation": ["r²SCAN+D3 relaxation in a fixed cell for the elastic constants, 6 runs (4 atoms, 8,800 k-points): from 2.4 min (5 steps) to 6.0 min (6 steps) on 16 vCPUs, summing to 25 min."]}}